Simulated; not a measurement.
{"formula": "K6NpO6", "space_group": "R-3", "property": "refractive index and optical absorption", "method": {"name": "r²SCAN by independent particles, moved to HSE06's gap, without excitons, local fields, phonons or spin–orbit coupling", "program": "dft", "known_error": "We have no test on magnets, and in our tests on 54 other crystals with direct gaps over 1.2 eV, it missed the refractive index measured below the gap by 3% on average."}, "notes": ["In a magnet one shift for all transitions is crude, and those within an ion's own shell, which colour many such crystals, are missing. With Np, spin–orbit coupling could lower the edge by anything from almost nothing to about 1.2 eV, and no value from this spectrum is corrected for that. If p, d or f levels of Np form a band edge, spin–orbit coupling mixes them, which can brighten a weak or forbidden transition, though not one that parity forbids. r²SCAN misplaces the f levels of Np, so the transitions from or to them are unreliable.", "Spin–orbit coupling, which is left out, splits a partly filled f shell, and may change the gap and this spectrum markedly.", "The onsets share the error of HSE06's gap. We have no test on such magnets, and in our tests on four magnetic dioxides of actinides HSE06 missed the measured gap by 0.3 eV on average.", "Coordinates of k are in the reciprocal axes of the conventional cell.", "The remaining notes are on the crystal's structure and ground state.", "A partly filled 5f shell has several states in r²SCAN, and a calculation can end in one that is up to 0.1 eV per atom above the lowest, with another gap and another ranking of the magnetic orders.", "The ground state's moments on neptunium are the spins alone, without the orbital moments that spin–orbit coupling brings. The real moments on neptunium, and their order, may be quite different, or they may vanish.", "r²SCAN puts the filled 5f levels of neptunium too high and the empty ones too low, so the real gap may be much wider than r²SCAN's, as it was by 1.5 to 2 eV in our tests of three dioxides.", "With spin–orbit coupling a gap in r²SCAN is usually too narrow, so it needn't be nearer the real one than the gap without.", "r²SCAN can choose the wrong magnetic order, or give one to a crystal that really has none."], "caution": "The crystal's structure or ground state is in some doubt; see the notes after the results.", "structure": {"cell": {"a": 10.169, "c": 8.171}, "sites": [["K", "18f", 0.0477, 0.2601, 0.6628], ["Np", "3a", 0, 0, 0], ["O", "18f", 0.0371, 0.1842, 0.1483]], "relaxed_in": "r²SCAN", "starting_structure": "a guess, made by putting other elements into another crystal's structure, and relaxing or resizing it with learned potentials"}, "values": {"refractive_index_at_long_wavelengths": 1.72, "electronic_permittivity": 2.95, "refractive_index_at_589_nm": 1.75, "refractive_index_at_589_nm_by_polarisation": {"across c": 1.75, "along c": 1.76}, "birefringence_at_long_wavelengths": 0.01, "birefringence_at_589_nm": 0.011, "abbe_number": 34, "onset_of_direct_absorption_at_1_per_μm_eV": 5.26, "onset_above_band_gap_eV": 1.1, "onset_of_direct_absorption_at_10_per_μm_eV": 5.32, "direct_absorption_at_589_nm_per_μm": 0, "efficiency_of_an_ideal_solar_cell_0.5_μm_thick_by_direct_absorption_percent": 0.0}, "ground_state": {"method": "r²SCAN", "program": "dft", "energy_above_hull_meV_per_atom": 0, "magnetic_order": "ferromagnetic", "kind_of_order_is_decided_in_this_method": false}, "notes_on_the_results": {"notes": ["Every transition is moved up by 1.97 eV, which makes the least direct gap 4.21 eV, as in HSE06. The band gap in HSE06 is 4.16 eV, and without phonons nothing is absorbed between the two.", "The transition across r²SCAN's least direct gap, at the zone-boundary point k = (0.5, 0, 0.5), is forbidden or nearly so: its Kane energy 2|p|²/m is under 0.01 eV. The first transition at that point whose mean Kane energy is 1 eV or more lies 2.99 eV higher.", "Direct absorption that is under 1 per μm, but can still matter in a thick piece, begins at the least direct gap of 4.21 eV.", "The polarisations' onsets lie close together: their spread, from where one reaches 1 per μm to where all do, is 0.02 eV.", "Up to 11 eV, the mean ε₂, smoothed by 0.1 eV, has peaks of 3.6 at 5.5 eV, 3.9 at 7.3 eV, 4.5 at 8.0 eV and 2.8 at 8.7 eV.", "The remaining notes are on the crystal's structure and ground state.", "The magnetic order is undecided, since the lowest states are too close to rank with confidence."]}, "run_times": {"this_property": ["HSE06 single point with band energies, 2 runs (13 atoms, 28 k-points, bands at 3 k-points, spin-polarised): 77 s to 1.7 min each on 16 vCPUs (AMD EPYC).", "PBEsol+U single point, 2 runs (13 atoms, 3×3×3 k-mesh, spin-polarised): 12 to 19 s each on 4 vCPUs (Intel Xeon).", "PBEsol+U search for the lowest filling of the orbitals (13 atoms, 3×3×3 k-mesh, spin-polarised, light settings): 3.0 min on 4 vCPUs (Intel Xeon).", "r²SCAN single point with independent-particle optics, 2 runs (13 atoms, 6×6×6 k-mesh, spin-polarised): 56 s (1 k-point for the optics, 33 empty bands) and 3.2 min (61 empty bands, k·p interpolation between the k-points) on 16 vCPUs.", "Together these used 2.1 vCPU-hours."]}}